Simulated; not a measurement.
{"formula": "CeIrIn2", "space_group": "Cmcm", "property": "Bader charges", "method": {"name": "r²SCAN, with Bader's analysis of the density", "program": "our DFT code", "known_error": "In our tests on over 100 crystals, our DFT code's and VASP's mean charges of an element differed by 0.01 e in the median, and by about 0.3 e at most, in perchlorates, where our DFT code's match a calculation with all the electrons."}, "notes": ["A Bader charge is not an oxidation state: in a salt it's usually smaller, and in an alloy it also counts how the atoms share the space.", "Our own script averages the atoms' charges, and gives any maximum of the density on a bond between two like atoms of a non-metal or metalloid to those atoms.", "Electrons between the atoms, as in an electride, count as an atom's unless the density has a maximum there.", "The values leave out spin–orbit coupling.", "The remaining notes are on the crystal's structure and ground state.", "r²SCAN leaves the 4f electron of trivalent Ce at the Fermi level, which can make an insulator a metal. A partly filled 4f shell has several states in r²SCAN, and a calculation can end in one that is up to 0.1 eV per atom above the lowest.", "r²SCAN can give a metal moments that are too large, or that the real one lacks, and can choose the wrong order."], "caution": "The crystal's structure or ground state is in some doubt; see the notes after the results.", "structure": {"cell": {"a": 4.443, "b": 10.134, "c": 8.119}, "sites": [["Ce", "4c", 0, 0.0653, 0.25], ["Ir", "4c", 0, 0.7866, 0.25], ["In", "8f", 0, 0.3522, 0.0511]], "relaxed_in": "r²SCAN", "starting_structure": "a calculated one from the Materials Project"}, "values": {"mean_charges_e": {"Ce": 1.42, "Ir": -1.57, "In": 0.08}, "mean_basin_volumes_Å3": {"Ce": 21.8, "Ir": 25.5, "In": 22.0}}, "ground_state": {"method": "r²SCAN", "program": "our DFT code", "energy_above_hull_meV_per_atom": 2, "magnetic_order": "ferromagnetic", "kind_of_order_is_decided_in_this_method": false}, "notes_on_the_results": {"notes": ["The remaining notes are on the crystal's structure and ground state.", "The magnetic order is undecided, since the runs disagree on how the lowest states rank."]}, "run_times": {"this_property": ["Our DFT code, r²SCAN single point with Bader charges (8 atoms, 480 k-points, spin-polarised): 71 s on 16 vCPUs (AMD EPYC)."]}}